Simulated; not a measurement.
{"formula": "MnAl2WO8", "space_group": "Cmmm", "property": "magnetocrystalline anisotropy and orbital moments", "method": {"name": "r²SCAN with spin–orbit coupling, in the projected form, by second variation", "program": "dft", "known_error": "On insulators with first-row d³ or high-spin d⁵ ions in our tests, it missed the measured anisotropy by up to 0.35 meV per magnetic atom. On eight of those in the DFT code, second variation missed by up to 0.13 meV, which was half of that crystal's measured value, and gave the wrong sign for one with a tiny anisotropy. r²SCAN has no unique form for spins that can tilt. On 60 random magnets with small cells, in the DFT code but with older PAW data and coarser k-meshes, the spin–orbit part in its multicollinear form, which we trust less, differed from the projected form's by a median of 21%, and had the other sign for 6. In the projected form, second variation came within 10% of self-consistent runs for 56 of the 58 of those that had both."}, "notes": ["These values belong to the calculated collinear order, which may well not be the real one, and another order would have others.", "In the calculated order, spins are opposed in half of the Mn–Mn pairs at 4.48 Å and in all at 5.75 Å. The real crystal's pattern can be another.", "The anisotropy is for 0 K, and includes the dipolar energy. We haven't tested the orbital moments against measurements.", "An element's sites are numbered as they come in the structure.", "The remaining notes are on the crystal's structure and ground state.", "In our tests on oxides, the gap in r²SCAN with a U missed measured ones by 0.5 eV on average, and was about as often too wide as too narrow.", "r²SCAN+U can choose the wrong magnetic order, or give one to a crystal that really has none."], "caution": "Some of these results are doubtful; see the notes after them.", "values": {"anisotropy_constant_MJ_per_m3": 0.033, "anisotropy_energy_meV_per_magnetic_atom": 0.024, "easy_axis": "[340]", "hard_axis": "c", "direction_is_clear_of_the_known_error": false, "orbital_moments_μB": {"spins along [340]": {"Mn": -0.016}, "spins along [1 −0.69 0]": {"Mn": -0.02}}}, "structure": {"cell": {"a": 6.216, "b": 6.459, "c": 5.751}, "sites": [["Mn", "2a", 0, 0, 0], ["Al", "4l", 0, 0.5, 0.2413], ["W", "2d", 0, 0, 0.5], ["O", "4g", 0.3021, 0, 0], ["O", "4h", 0.3081, 0, 0.5], ["O", "8n", 0, 0.1958, 0.2522]], "relaxed_in": "r²SCAN+U (U = 1.7 eV on Mn and 3 eV on W)", "starting_structure": "a calculated one from the Alexandria database"}, "ground_state": {"method": "r²SCAN+U", "program": "dft", "energy_above_hull_meV_per_atom": 35, "magnetic_order": "antiferromagnetic"}, "notes_on_the_results": {"notes": ["Spin–orbit coupling is added to the collinear state by second variation. In r²SCAN the spin moments within atomic spheres are Mn ±2.47, O1 ±0.05 μB. This calculation leaves out the U, so its moments and gap differ from the ground state's. Without spin–orbit coupling, and on a rough k-mesh, the gap is about 1.3 eV.", "The easiest direction comes out as [340]. Spins along [1 −0.69 0] cost 0.0241 meV per magnetic atom more, and along c, the hardest, 0.1521. The barrier between the first two is K = 0.0334 MJ/m³, to within about 0.0005 from the k-points and their smearing. K is less than semilocal functionals usually miss by in an insulator, so which direction is easier isn't settled. The order has less symmetry than the crystal, and this is for the domain whose spins are reversed by the shortest step along [1 −1 0] and kept by that along [110].", "In meV per magnetic atom, the energy along [1 −0.69 0] less that along [340] is made of +0.0012 from spin–orbit coupling in second variation and +0.0229 from the dipolar fields between the atoms (without a sample's shape). Half the change in each element's spin–orbit energy is Mn +0.0071, Al −0.0002, W −0.0083, O +0.0033. That splits what two elements cause together equally between them, and would add up to the first part if second order were exact.", "Orbital moments are means over a site's atoms, projected on orthogonalised (Löwdin) atomic orbitals, in second variation, and positive where parallel to the atom's spin.", "The elements' parts nearly cancel, so second variation may be far off a self-consistent result.", "The dipolar part is summed over the spin density of the run without spin–orbit coupling. It leaves out each atom's field on itself, taking an atom to be all the points that lie nearest to it. With touching spheres as the atoms, it would be +0.0246 meV per magnetic atom, in place of +0.0229.", "In its projected form, r²SCAN sees the spin density only along the direction that is being tested, so a tilt of the spins away from that direction has no exchange field.", "The finest k-mesh has 360 points, with a smearing of 0.05 eV. The directions are compared by their free energies at that smearing. The PAW data and the cutoff, of 594 eV, are the defaults of the DFT code."]}, "run_times": {"this_property": ["r²SCAN single point (24 atoms, 45 k-points, spin-polarised): 28 s on 4 vCPUs (Intel Xeon).", "NumPy and SciPy, dipolar sum over the spin density: 18 s on 4 vCPUs (Intel Xeon).", "r²SCAN single point with force-theorem magnetic anisotropy, continued from the converged state (24 atoms, 45 k-points, 360-point k-mesh for the non-self-consistent bands, spin-polarised): 4.1 min on 4 vCPUs (Intel Xeon).", "Together these used 19 vCPU-minutes."]}}